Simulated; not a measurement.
{"formula": "In2Te2Se", "space_group": "I4_1md", "property": "phonon spectrum", "method": {"name": "harmonic phonons by finite displacements in r²SCAN+rVV10", "program": "Our DFT code for the forces and phonopy 4.13 for the interpolation, with our own scripts for the force constants and sums", "known_error": "In our tests of r²SCAN, 11 of 136 crystals with a measured structure had an imaginary mode, and in 7 crystals whose lowest mode was at 20i to 73i cm⁻¹, VASP's lay within 9 cm⁻¹ of it."}, "notes": ["The force constants are from frozen waves at 4 distinct wavevectors, on a superlattice that is at least 15 Å across.", "The LO–TO splitting is from Born charges and ε∞ found by perturbation theory in our DFT code with r²SCAN.", "The optical frequencies at Γ are without the shift of the longitudinal modes.", "The zone's boundary is listed only where a wave doubles the cell.", "The dispersion's lines are in the reciprocal axes of the conventional cell, and run from Γ up to the wave that doubles the primitive cell. A point with * is interpolated, which is least sure for the lowest branches, and can make a real mode imaginary. At ζ = 0 the longitudinal modes have their shift for that direction.", "A negative frequency is an imaginary one.", "Wavevectors q are in the reciprocal axes of the conventional cell.", "The values leave out spin–orbit coupling.", "The remaining notes are on the crystal's structure and ground state.", "The gap in r²SCAN+rVV10 is typically 20 to 30% too narrow, by our tests.", "With spin–orbit coupling a gap in r²SCAN+rVV10 is usually too narrow, so it needn't be nearer the real one than the gap without."], "caution": "Some of these results are doubtful; see the notes after them.", "structure": {"cell": {"a": 7.917, "c": 12.769}, "sites": [["In", "8b", 0, 0.2413, 0], ["Te", "8b", 0, 0.2371, 0.2191], ["Se", "4a", 0, 0, 0.6315]], "relaxed_in": "r²SCAN+rVV10", "starting_structure": "a calculated one from the Alexandria database"}, "values": {"has_imaginary_modes": true, "most_imaginary_frequency_cm-1": -10, "most_imaginary_at": "q = (1/2, 0, 1/2)", "highest_frequency_cm-1": 236, "optical_frequencies_at_gamma_cm-1": [26, 30, 30, 37, 37, 52, 52, 52, 52, 83, 110, 124, 128, 129, 129, 137, 148, 148, 149, 156, 163, 163, 170, 219, 223, 223, 225], "highest_longitudinal_frequency_at_gamma_cm-1": 234, "frequencies_at_zone_boundary_cm-1": {"q = (1/2, 0, 1/2)": [-10, 16, 21, 33, 35, 40, 43, 51, 54, 55, 58, 70, 80, 95, 125, 127, 129, 129, 137, 147, 149, 149, 161, 162, 168, 170, 219, 222, 223, 235], "q = (1/2, 1/2, 0)": [10, 10, 30, 30, 44, 44, 52, 52, 59, 59, 68, 68, 76, 76, 127, 127, 129, 129, 142, 142, 148, 148, 163, 163, 168, 168, 219, 219, 232, 232], "q = (0, 0, 1)": [11, 11, 28, 28, 42, 42, 44, 44, 46, 46, 62, 62, 103, 103, 125, 125, 127, 127, 137, 137, 151, 151, 158, 158, 175, 175, 222, 222, 223, 223]}, "dispersion_cm-1": {"(ζ, 0, 0)": {"ζ = 0": [0, 0, 0, 26, 30, 30, 37, 39, 52, 52, 52, 52, 83, 110, 124, 128, 129, 136, 137, 149, 149, 156, 156, 163, 164, 170, 219, 223, 225, 234], "ζ = 1/3*": [-8, 16, 19, 31, 33, 40, 41, 46, 50, 53, 56, 63, 79, 101, 125, 128, 129, 131, 138, 149, 149, 153, 159, 162, 167, 168, 220, 223, 223, 236], "ζ = 1/2*": [-1, 14, 24, 33, 36, 41, 43, 49, 52, 55, 57, 70, 79, 95, 125, 128, 129, 129, 137, 146, 150, 151, 160, 161, 167, 170, 220, 222, 223, 235], "ζ = 1": [11, 11, 28, 28, 42, 42, 44, 44, 46, 46, 62, 62, 103, 103, 125, 125, 127, 127, 137, 137, 151, 151, 158, 158, 175, 175, 222, 222, 223, 223]}, "(ζ, ζ, 0)": {"ζ = 0": [0, 0, 0, 26, 30, 30, 37, 39, 52, 52, 52, 52, 83, 110, 124, 128, 129, 136, 137, 149, 149, 156, 156, 163, 164, 170, 219, 223, 225, 234], "ζ = 1/4*": [-6, 20, 23, 30, 38, 39, 41, 48, 51, 54, 57, 60, 78, 99, 125, 128, 129, 130, 139, 147, 148, 153, 159, 165, 166, 168, 219, 222, 227, 234], "ζ = 1/3*": [-8, 22, 24, 32, 40, 43, 47, 52, 54, 55, 61, 64, 74, 91, 126, 128, 129, 130, 140, 146, 147, 152, 160, 165, 166, 168, 219, 221, 229, 233], "ζ = 1/2": [10, 10, 30, 30, 44, 44, 52, 52, 59, 59, 68, 68, 76, 76, 127, 127, 129, 129, 142, 142, 148, 148, 163, 163, 168, 168, 219, 219, 232, 232]}, "(0, 0, ζ)": {"ζ = 0": [0, 0, 0, 26, 30, 30, 37, 37, 52, 52, 52, 52, 87, 110, 124, 128, 129, 129, 137, 149, 149, 149, 163, 163, 170, 171, 219, 223, 223, 230], "ζ = 1/2*": [12, 12, 28, 28, 28, 34, 40, 40, 50, 51, 57, 57, 92, 109, 124, 127, 129, 129, 137, 143, 149, 149, 161, 161, 173, 173, 220, 223, 223, 227], "ζ = 1": [11, 11, 28, 28, 42, 42, 44, 44, 46, 46, 62, 62, 103, 103, 125, 125, 127, 127, 137, 137, 151, 151, 158, 158, 175, 175, 222, 222, 223, 223]}}, "density_of_states": {"bin_width_cm-1": 20, "percent_of_modes": [5, 12, 19, 5, 4, 1, 16, 11, 12, 0, 4, 9], "percent_imaginary": 0.6}, "mean_frequency_cm-1": null, "zero_point_energy_meV_per_atom": null, "vibrational_entropy_J_per_K_mol_atoms": null, "isochoric_heat_capacity_J_per_K_mol_atoms": null}, "ground_state": {"method": "r²SCAN+rVV10", "program": "our DFT code", "energy_above_hull_meV_per_atom": 83, "magnetic_order": "none"}, "notes_on_the_results": {"notes": ["There are imaginary modes at 1 of the 4 wavevectors that were calculated. The lowest calculated mode is 10i cm⁻¹ at q = (1/2, 0, 1/2). It has 40% of its kinetic energy on Te, 30% on Se and 30% on In, and moves the atoms mostly perpendicular to c. Se moves furthest. So the crystal would probably distort at 0 K, unless zero-point motion prevents it. Heat can make such a structure stable, which harmonic phonons can't show.", "The sums over the modes don't count as values, since they need every mode to be real. With every imaginary mode, which is 0.6% of all, taken as a real one of the same size, the sums over the zone give a mean frequency of 110 cm⁻¹, a zero-point energy of 20.5 meV per atom, and at 298 K an entropy of 47.7 and a heat capacity of 24.2 J/(K·mol of atoms). The lowest gap in the spectrum runs from 110 to 124 cm⁻¹."]}, "run_times": {"this_property": ["Our DFT code, r²SCAN+rVV10 single point (10 atoms, 4×4×4 k-mesh): 27 s on 4 vCPUs (AMD EPYC).", "Our DFT code, r²SCAN+rVV10 single point, 41 runs: from 11 s (10 atoms, 4×4×4 k-mesh) to 38 s (20 atoms, 32 k-points) on 16 vCPUs, summing to 19 min.", "Our DFT code, r²SCAN DFPT permittivity and Born charges with their ground state (10 atoms, 75 k-points, further k-points of its own for the field's response): 55 s on 16 vCPUs (AMD EPYC).", "phonopy, phonon spectrum and thermal properties from given force constants (10 atoms): 4 s on 4 vCPUs (AMD EPYC).", "phonopy, phonon density of states from given force constants (10 atoms): 3 s on 4 vCPUs (AMD EPYC).", "phonopy, phonon dispersion from given force constants (10 atoms): 2 s on 4 vCPUs (AMD EPYC).", "Together these used 5.3 vCPU-hours."]}}